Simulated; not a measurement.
{"material": "CuAu(101) on W-ended WC(0001) (tungsten carbide structure)", "family": "metal films on conducting carbides and nitrides", "design": {"metal": "CuAu(101)", "substrate": "WC(0001):W"}, "interface": "CuAu(101) on W-ended WC(0001) (tungsten carbide structure)", "metal_structure": "L1₀", "model": "A clean film on a clean face, at 0 K. It is strained to a common cell with at least six of its atoms to a layer, and never to a smaller one or a multiple of that, even where the two lattices match, so it usually meets the face at many different sites. The work of adhesion is the work to part them, or twice the metal's surface energy if that is less. The contact angle follows from it by the Young–Dupré equation.", "method": "r²SCAN+rVV10 with PAW at 450 eV, in the DFT code. The learned potential PET-MAD searched for the face's reconstruction and the film's placing, and DFT relaxed the lowest that it found, with the ceramic's lower half held and the film's outer layers rigid. There is no dipole correction. Each material's crystal and surface energy, and an insulator's band edges, were calculated once beforehand, and aren't among this design's timed runs.", "check_against_measurements": {"summary": "The work of adhesion was compared with published wetting, mostly read at second hand (Samsonov 1980, Xiao 1996, Nicholas 1998, Frage 2002, and others). Nearly all is of liquid drops, whose works were divided by 0.78, the median ratio of the liquids' measured tensions to the calculated surface energies. Only six pairs on these crystals were scored, too few for a verdict. Changes between Ag, Cu, Co and Ni on TiN were 0.89 J/m² off, against 1.68 for predicting none. The one change of substrate was 2.7 J/m² off, against a single doubtful angle for Co on ZrN, so the least change is supported only for a change of metal. On TiN and TiC, Ag, Cu, Co and Sn came out 0.5 to 1.2 J/m² too high. Pairs that reacted in the laboratory or were disputed were left out, though some are allowed here, such as Co on TiC. The angle was not scored, and the height is unchecked. Those six are all on the rock salt structure. Two that were found later, Cu on Mo₂C and Ag on Ti₂SnC, were missed by 0.1 and 0.2 J/m². The second was calculated to wet fully, so its value is just twice silver's surface energy. The other structures are unchecked, as are films of Sb, Bi and compounds.", "properties": {"work of adhesion": {"bar": "missed, with an error in a change of 1.30 J/m² where at most 0.45 was allowed, on 4 independent changes where 8 were needed", "least_change_taken_as_resolved": "1.5 J/m²"}}}, "warnings": ["The film is perfectly ordered, and none of its elements is let gather at a face. Its contact angle is only formal."], "caution": "Some of these results are doubtful; see the notes after them.", "work_of_adhesion_J_per_m2": 2.81, "work_to_part_J_per_m2": 3.95, "work_to_part_before_sides_relax_J_per_m2": 4.32, "work_to_part_by_PET_MAD_J_per_m2": 3.39, "given_back_as_sides_relax_J_per_m2": {"film": 0.35, "ceramic": 0.02}, "contact_angle_degrees": 0, "metal_surface_energy_J_per_m2": 1.41, "ceramic_surface_energy_mean_of_both_faces_J_per_m2": 5.39, "first_layer_above_highest_ceramic_atom_angstrom": 2.23, "first_layer_to_nearest_ceramic_atom": {"Au–W": {"least_angstrom": 2.76, "mean_angstrom": 2.79, "film_atoms": 7, "film_atoms_near_the_least": 7, "near_means_within_angstrom": 0.35}, "Au–C": {"least_angstrom": 3.62, "mean_angstrom": 3.8, "film_atoms": 7, "film_atoms_near_the_least": 4, "near_means_within_angstrom": 0.35}, "Cu–W": {"least_angstrom": 2.59, "mean_angstrom": 2.61, "film_atoms": 7, "film_atoms_near_the_least": 7, "near_means_within_angstrom": 0.35}, "Cu–C": {"least_angstrom": 3.46, "mean_angstrom": 3.68, "film_atoms": 7, "film_atoms_near_the_least": 7, "near_means_within_angstrom": 0.35}}, "in_the_top_angstrom_of_a_cell_of_the_bare_face": "1 W", "area_angstrom2": 87.8, "film_principal_strains": [0.0338, -0.0599], "angle_as_laid_between_film_shortest_in_plane_bond_and_face_shortest_repeat_degrees": 23.4, "k_mesh": [5, 2, 1], "crystals": ["CuAu is indexed in P4/mmm, with a = 2.845 Å, c = 3.533 Å, as DFT relaxed it. It started from the Crystallography Open Database's entry 9004223, which PET-MAD relaxed first."], "structure_relaxed_by_PET_MAD": {"cell_angstrom": [[4.36, 2.517, 0.0], [-8.72, 15.104, 0.0], [0.0, 0.0, 26.941]], "elements": ["W", "W", "W", "W", "W", "W", "W", "W", "W", "W", "W", "W", "C", "C", "C", "C", "C", "C", "C", "C", "C", "C", "C", "C", "W", "W", "W", "W", "W", "W", "W", "W", "W", "W", "W", "W", "C", "C", "C", "C", "C", "C", "C", "C", "C", "C", "C", "C", "W", "W", "W", "W", "W", "W", "W", "W", "W", "W", "W", "W", "C", "C", "C", "C", "C", "C", "C", "C", "C", "C", "C", "C", "Cu", "Cu", "Cu", "Cu", "Cu", "Cu", "Cu", "Au", "Au", "Au", "Au", "Au", "Au", "Au", "Cu", "Cu", "Cu", "Cu", "Cu", "Cu", "Cu", "Au", "Au", "Au", "Au", "Au", "Au", "Au", "Cu", "Cu", "Cu", "Cu", "Cu", "Cu", "Cu", "Au", "Au", "Au", "Au", "Au", "Au", "Au", "Cu", "Cu", "Cu", "Cu", "Cu", "Cu", "Cu", "Au", "Au", "Au", "Au", "Au", "Au", "Au"], "positions_angstrom": [[-7.285, 12.543, 12.305], [-5.868, 15.1, 12.288], [-5.817, 10.073, 12.33], [-4.399, 12.582, 12.3], [-4.335, 7.569, 12.301], [-2.902, 10.06, 12.306], [-2.889, 5.058, 12.27], [-1.421, 7.553, 12.266], [-1.442, 2.534, 12.309], [0.028, 5.047, 12.293], [-0.034, -0.036, 12.302], [1.457, 2.515, 12.326], [-2.915, 13.404, 10.907], [-5.828, 13.42, 10.895], [-1.448, 10.913, 10.909], [-4.361, 10.896, 10.91], [0.015, 8.407, 10.886], [-2.894, 8.396, 10.902], [1.468, 5.881, 10.902], [-1.432, 5.879, 10.885], [2.898, 3.364, 10.913], [0.008, 3.359, 10.904], [-4.376, 15.923, 10.901], [1.425, 0.844, 10.902], [-7.274, 12.579, 9.477], [-5.823, 15.1, 9.474], [-5.815, 10.066, 9.481], [-4.364, 12.581, 9.478], [-4.356, 7.558, 9.472], [-2.905, 10.071, 9.477], [-2.899, 5.038, 9.465], [-1.447, 7.558, 9.465], [-1.45, 2.518, 9.476], [0.008, 5.036, 9.47], [-0.008, -0.002, 9.478], [1.45, 2.518, 9.479], [-2.907, 13.425, 8.089], [-5.813, 13.425, 8.089], [-1.453, 10.908, 8.089], [-4.36, 10.908, 8.089], [0.0, 8.391, 8.089], [-2.907, 8.391, 8.089], [1.453, 5.874, 8.089], [-1.453, 5.874, 8.089], [2.907, 3.356, 8.089], [0.0, 3.356, 8.089], [-4.36, 15.943, 8.089], [1.453, 0.839, 8.089], [-2.91, 15.105, 6.59], [-5.817, 15.105, 6.59], [-1.456, 12.587, 6.59], [-4.363, 12.587, 6.59], [-0.003, 10.07, 6.59], [-2.91, 10.07, 6.59], [1.45, 7.553, 6.59], [-1.456, 7.553, 6.59], [2.904, 5.036, 6.59], [-0.003, 5.036, 6.59], [4.357, 2.518, 6.59], [1.45, 2.518, 6.59], [-2.913, 13.426, 5.5], [-5.82, 13.426, 5.5], [-1.46, 10.909, 5.5], [-4.367, 10.909, 5.5], [-0.007, 8.392, 5.5], [-2.913, 8.392, 5.5], [1.447, 5.874, 5.5], [-1.46, 5.874, 5.5], [2.9, 3.357, 5.5], [-0.007, 3.357, 5.5], [-4.367, 15.944, 5.5], [1.447, 0.84, 5.5], [0.269, 12.535, 14.652], [-7.102, 25.733, 14.428], [1.236, 15.006, 14.63], [-3.886, 18.808, 14.572], [-0.141, 16.931, 14.442], [-6.35, 19.101, 14.648], [-3.062, 23.728, 14.4], [-1.34, 14.382, 14.696], [2.886, 13.152, 14.627], [-2.852, 16.56, 14.668], [-4.521, 21.173, 14.662], [-1.335, 19.203, 14.686], [-5.87, 23.491, 14.594], [-8.715, 23.468, 14.605], [0.582, 13.679, 16.9], [-5.714, 27.338, 17.014], [-2.057, 15.179, 17.037], [-2.757, 20.462, 16.834], [-0.048, 19.019, 16.959], [-5.227, 21.962, 17.004], [-7.512, 23.36, 16.932], [-1.621, 12.454, 16.944], [-7.897, 26.068, 16.887], [0.194, 16.3, 16.92], [-4.903, 19.155, 16.98], [-2.288, 17.859, 17.044], [-2.993, 23.115, 16.906], [-5.382, 24.699, 17.014], [-0.58, 11.466, 19.225], [-6.808, 25.131, 19.225], [1.289, 15.422, 19.225], [-3.694, 18.298, 19.225], [-1.202, 16.86, 19.225], [-1.825, 22.254, 19.225], [-4.317, 23.693, 19.225], [-0.891, 14.163, 19.225], [1.6, 12.724, 19.225], [-3.382, 15.601, 19.225], [-4.005, 20.996, 19.225], [-1.514, 19.557, 19.225], [-6.497, 22.434, 19.225], [-4.628, 26.39, 19.225], [0.156, 13.022, 21.441], [-6.073, 26.687, 21.441], [-2.336, 14.461, 21.441], [-2.959, 19.855, 21.441], [-0.467, 18.416, 21.441], [-5.45, 21.293, 21.441], [-3.582, 25.249, 21.441], [2.336, 14.281, 21.441], [-8.253, 25.429, 21.441], [-0.156, 15.719, 21.441], [-5.139, 18.596, 21.441], [-2.647, 17.158, 21.441], [-3.27, 22.552, 21.441], [-5.762, 23.99, 21.441]]}, "structure_relaxed_by_DFT": {"cell_angstrom": [[4.36, 2.517, 0.0], [-8.72, 15.104, 0.0], [0.0, 0.0, 26.941]], "elements": ["W", "W", "W", "W", "W", "W", "W", "W", "W", "W", "W", "W", "C", "C", "C", "C", "C", "C", "C", "C", "C", "C", "C", "C", "W", "W", "W", "W", "W", "W", "W", "W", "W", "W", "W", "W", "C", "C", "C", "C", "C", "C", "C", "C", "C", "C", "C", "C", "W", "W", "W", "W", "W", "W", "W", "W", "W", "W", "W", "W", "C", "C", "C", "C", "C", "C", "C", "C", "C", "C", "C", "C", "Cu", "Cu", "Cu", "Cu", "Cu", "Cu", "Cu", "Au", "Au", "Au", "Au", "Au", "Au", "Au", "Cu", "Cu", "Cu", "Cu", "Cu", "Cu", "Cu", "Au", "Au", "Au", "Au", "Au", "Au", "Au", "Cu", "Cu", "Cu", "Cu", "Cu", "Cu", "Cu", "Au", "Au", "Au", "Au", "Au", "Au", "Au", "Cu", "Cu", "Cu", "Cu", "Cu", "Cu", "Cu", "Au", "Au", "Au", "Au", "Au", "Au", "Au"], "positions_angstrom": [[-7.296, 12.534, 12.285], [-5.89, 15.093, 12.273], [-5.81, 10.052, 12.306], [-4.389, 12.56, 12.276], [-4.319, 7.559, 12.27], [-2.891, 10.041, 12.273], [-2.885, 5.059, 12.244], [-1.416, 7.558, 12.244], [-1.454, 2.554, 12.274], [0.028, 5.067, 12.264], [-0.052, -0.018, 12.28], [1.443, 2.531, 12.302], [-2.918, 13.397, 10.923], [-5.837, 13.413, 10.921], [-1.44, 10.907, 10.924], [-4.356, 10.889, 10.923], [0.022, 8.407, 10.893], [-2.884, 8.393, 10.904], [1.47, 5.892, 10.903], [-1.428, 5.885, 10.894], [2.897, 3.372, 10.925], [0.011, 3.372, 10.917], [-4.385, 15.919, 10.928], [1.417, 0.845, 10.92], [-7.276, 12.578, 9.468], [-5.825, 15.1, 9.467], [-5.813, 10.064, 9.47], [-4.366, 12.58, 9.467], [-4.354, 7.556, 9.458], [-2.903, 10.07, 9.463], [-2.898, 5.04, 9.45], [-1.445, 7.557, 9.45], [-1.449, 2.521, 9.462], [0.008, 5.038, 9.456], [-0.009, -0.002, 9.467], [1.45, 2.52, 9.469], [-2.907, 13.425, 8.089], [-5.813, 13.425, 8.089], [-1.453, 10.908, 8.089], [-4.36, 10.908, 8.089], [0.0, 8.391, 8.089], [-2.907, 8.391, 8.089], [1.453, 5.874, 8.089], [-1.453, 5.874, 8.089], [2.907, 3.356, 8.089], [0.0, 3.356, 8.089], [-4.36, 15.943, 8.089], [1.453, 0.839, 8.089], [-2.91, 15.105, 6.59], [-5.817, 15.105, 6.59], [-1.456, 12.587, 6.59], [-4.363, 12.587, 6.59], [-0.003, 10.07, 6.59], [-2.91, 10.07, 6.59], [1.45, 7.553, 6.59], [-1.456, 7.553, 6.59], [2.904, 5.036, 6.59], [-0.003, 5.036, 6.59], [4.357, 2.518, 6.59], [1.45, 2.518, 6.59], [-2.913, 13.426, 5.5], [-5.82, 13.426, 5.5], [-1.46, 10.909, 5.5], [-4.367, 10.909, 5.5], [-0.007, 8.392, 5.5], [-2.913, 8.392, 5.5], [1.447, 5.874, 5.5], [-1.46, 5.874, 5.5], [2.9, 3.357, 5.5], [-0.007, 3.357, 5.5], [-4.367, 15.944, 5.5], [1.447, 0.84, 5.5], [0.294, 12.599, 14.598], [-7.105, 25.787, 14.381], [1.267, 15.026, 14.589], [-3.825, 18.826, 14.531], [-0.118, 16.912, 14.388], [-6.28, 19.06, 14.566], [-2.999, 23.696, 14.352], [-1.331, 14.408, 14.66], [2.939, 13.183, 14.542], [-2.849, 16.564, 14.629], [-4.482, 21.19, 14.571], [-1.294, 19.172, 14.64], [-5.862, 23.512, 14.517], [-8.694, 23.457, 14.525], [0.559, 13.727, 16.822], [-5.733, 27.366, 16.917], [-2.071, 15.226, 16.953], [-2.781, 20.503, 16.714], [-0.036, 19.049, 16.901], [-5.248, 21.994, 16.882], [-7.492, 23.415, 16.848], [-1.633, 12.478, 16.869], [-7.916, 26.103, 16.819], [0.183, 16.336, 16.865], [-4.915, 19.178, 16.906], [-2.288, 17.915, 16.966], [-3.001, 23.13, 16.848], [-5.358, 24.741, 16.928], [-0.591, 11.47, 19.124], [-6.819, 25.136, 19.124], [1.278, 15.426, 19.124], [-3.705, 18.303, 19.124], [-1.214, 16.865, 19.124], [-1.836, 22.259, 19.124], [-4.328, 23.697, 19.124], [-0.902, 14.168, 19.124], [1.589, 12.729, 19.124], [-3.394, 15.606, 19.124], [-4.016, 21.0, 19.124], [-1.525, 19.562, 19.124], [-6.508, 22.438, 19.124], [-4.639, 26.394, 19.124], [0.144, 13.027, 21.34], [-6.084, 26.692, 21.34], [-2.347, 14.465, 21.34], [-2.97, 19.859, 21.34], [-0.478, 18.421, 21.34], [-5.461, 21.298, 21.34], [-3.593, 25.254, 21.34], [2.324, 14.285, 21.34], [-8.264, 25.433, 21.34], [-0.167, 15.724, 21.34], [-5.15, 18.601, 21.34], [-2.658, 17.162, 21.34], [-3.281, 22.556, 21.34], [-5.773, 23.995, 21.34]]}, "work_of_adhesion_is_capped": "The calculated work to part is larger than the metal's own work of cohesion, so the work of adhesion is the latter. The work to part is the interface's, and a margin of under about 0.1 J/m² doesn't settle which would break first.", "notes_on_the_results": {"warnings": ["The first layer's atoms have moved sideways against one another by 0.8 Å in rms, so that layer has turned or rearranged under the rest of the film, and the results are for that structure. In PET-MAD this placing takes 3.39 J/m² to part, against a median of 3.38 for all 16."]}, "run_times": ["search of a film's placings with PET-MAD (128 atoms): 102 s on 16 vCPUs (Intel Xeon).", "r²SCAN+rVV10 relaxation of a slab, 5 runs (56 to 128 atoms): 190 to 1,515 s each on 16 vCPUs (Intel Xeon)."]}